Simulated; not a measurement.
{"fragment": "Al(CH3)3", "formula": "AlC3H9", "covered_by": "Br*, 12 in the cell, or 8.6 a nm²", "face": "Al₃Ti(110)", "about": "Part of a network of reactions for the thermal atomic layer deposition of Al3Ti on itself. The slab was cut from the crystal at rev-vdW-DF2's lattice (a = 3.833, c = 8.610 Å), and is 8.1 Å thick, with its lowest 57% of atoms held and Al outermost. In rev-vdW-DF2 it had the lowest surface energy of 23 endings of 9 low-index faces that aren't polar, each in its smallest cell, at chemical potentials midway between those of the film's equilibria with its two neighbouring solids. In rev-vdW-DF2's tests of this slab with Cl, CO and an adatom, a finer k-mesh than the energies' moved an energy of adsorption by up to 0.03 eV (1.9%), a wider cell (where the site was the same) by 0.007 eV (0.5%), and more held layers by 0.07 eV (4.5%), where the percentages are of those energies' mean size.", "method": "Plane-wave PAW DFT in our DFT code. rev-vdW-DF2 made the structures and vibrations, from starts that learned potentials proposed, and r²SCAN+rVV10, optB88-vdW and RPBE are single points on those structures. optB88-vdW is close kin to rev-vdW-DF2, so their agreement shows little. RPBE has no dispersion, so it binds large fragments too weakly, to the slab and to each other. A star marks what is adsorbed. Energies are electronic, with no zero-point energy unless they say so. PET-MAD ran with D3 dispersion. The slab is Al66Ti18, with its lowest 48 atoms held, in a cell of 1.40 nm² by 27.5 Å, with a dipole correction. Its k-mesh is 2×2 shifted for structures and 3×3 shifted for energies, which are extrapolated from a Gaussian smearing of 0.2 eV. Each energy had a search for lower electronic states. rev-vdW-DF2's also tested for a magnet, and the other methods have spin only where it found one. In a bond or a structure the slab's atoms are marked (s) and the layer's (l), and z is from the slab's highest atom under the layer alone. Atoms count as bonded within 1.22 times the sum of their covalent radii plus 0.1 Å, and hollows of different stacking aren't told apart. Wavenumbers are with the slab held still, so by the reduced mass the stretch of a bond to one of its atoms is too low, by up to about half where that atom is much the lighter. The layer is held still too, so the stretch of a heavy atom's bond to one of its light atoms can be several times too low. The layer's copies are spectators, and whatever the equation names is added to them. Every structure has that same count, which stay whole on the slab but are arranged anew, and its energy is taken against the layer alone, as its own search arranged it, which needn't be the lowest way. What is added can squeeze the spectators into the rest of a small cell, which can cost more than on a wide face at this coverage. Only a metal atom that is added, bare or in a complex, may bond to spectators, and not if one of its ligands is their like. Any other bond to one counts as another species, and so as another step. Whether such a layer would form, or last at a process's temperature, isn't tested here.", "the_layer_alone_in_rev-vdW-DF2": {"copies_by_their_bonds": {"Br to 2 Al and 1 Ti": 5, "Br to 1 Al": 4, "Br to 2 Al": 3}, "it_rebuilds_the_face": "It moves atoms of the slab by up to about 1.6 Å."}, "known_errors": ["Against 9 binding energies of H, O and small molecules on Ru, Rh and Ir, derived from measurements, the mean absolute error was 0.33 eV (29% of the mean size) in rev-vdW-DF2, 0.49 (43%) in r²SCAN+rVV10, 0.33 (29%) in optB88-vdW and 0.29 (25%) in RPBE. In rev-vdW-DF2, all of them were too strong. RPBE's error is mostly that of NH₃ and two alkanes, which it binds too weakly or not at all. In rev-vdW-DF2, 7 differences between them of over 0.2 eV (0.61 on average) were 25% off, and 100% had the right sign. So rev-vdW-DF2 missed our pass mark (0.2 eV and 25%, with differences under 50% off and 85% right in sign). Trends between faces are barely tested. No measured case had a halogen, a precursor or a large ligand, or was on Mo or a compound.", "In all 26 whole reactions that were checked against tabulated enthalpies (of metal halides, carbonyls and RuO₄), all four methods put the way from the gaseous precursor to the film too far uphill, by a mean 1.6 to 1.9 eV a molecule (47% to 57% of the mean size). Their spread doesn't show this error, and how it's shared among the steps is unknown.", "That check is of clean faces. Among spectators only two values were checked, water's binding among O on Ru and CO's barrier to burning among O on Rh (with 0.44 of a layer, against the measured 0.5), and the mean absolute error was 0.18 eV (20% of the mean size) in rev-vdW-DF2, 0.33 (37%) in r²SCAN+rVV10, 0.18 (21%) in optB88-vdW and 0.27 (30%) in RPBE. These are too few for a pass.", "A lower arrangement may exist. A fragment that is no step's reactant has seldom had such a start.", "Of 161 random states and tops on covered faces, a search twice as long from another seed found one lower by over 0.1 eV for 29 (18%), by 1.12 eV at most, and only a higher one for 25. It found one for 1 of the 2 that had none.", "In 14 random cases with no spin in the narrower cells, VASP's r²SCAN+rVV10 gave the saddles' heights over their two ends within 0.008 eV of this program's on average (1.0% of their mean size), and 0.04 eV at worst."], "search": "The learned potential PET-MAD relaxed 112 starts, and then 96 changes to the lowest. The starts brought the free molecule down onto the layer or into a hole in it, or took its poses from the clean face, so a lower form may lie behind a barrier. Some were set aside, as one of the slab's atoms left its site (31 starts); a spectator rose out of contact with the slab (10 starts); it broke up (2 starts). Another learned potential relaxed the lowest again. DFT relaxed 3 of the proposed structures.", "reaction": "Al(CH3)3(g) → Al(CH3)3*", "its_energy_eV": {"covered": {"rev-vdW-DF2": -0.47, "r²SCAN+rVV10": -0.51, "optB88-vdW": -0.62, "RPBE": 0.17, "range": "0.79 eV, 179% of their mean size (0.15 eV without RPBE)", "signs": "differ, but only by RPBE's"}, "clean": {"rev-vdW-DF2": -0.94, "r²SCAN+rVV10": -1.12, "optB88-vdW": -0.89, "RPBE": -0.05}}, "rise_from_the_clean_face_eV": {"rev-vdW-DF2": 0.47, "r²SCAN+rVV10": 0.61, "optB88-vdW": 0.27, "RPBE": 0.22, "range": "0.39 eV, 99% of their mean size (0.34 eV without RPBE)", "signs": "agree"}, "in_rev-vdW-DF2": {"bonded": "it lies clear of the slab; Al to a spectator's Br", "bonded_on_the_clean_face": "Al to 2 Al and 1 Ti; C to 1 Al (×2)", "bonds_to_the_slab_Å": "none, and the nearest contact is 4.45 Å", "own_bonds_Å": {"Al1–C2": 1.97, "Al1–C6": 1.98, "Al1–C10": 1.97}, "bader_charge_e": -0.01, "bader_charges_e": {"Al1": 2.25, "C2": -0.71, "C6": -0.7, "C10": -0.71}, "work_function_eV": {"the_layer_alone": 5.46, "with_it": 5.67}, "wavenumbers_cm-1": "28 40 45 67 84 92 97 102 111 169 171 175 503 547 554 564 624 626 684 724 727 1170 1173 1176 1393 1396 1398 1402 1404 1411 2912 2914 2918 2977 2980 2982 2995 2998 2999", "to_the_nearest_spectators_Å": ["Al1–Br(l) 2.90", "H13–Br(l) 3.21", "H7–Br(l) 3.23"], "structure_Å": "Al1 0.00 0.00 4.13; C2 -0.80 -1.74 4.61; H3 -1.06 -1.76 5.69; H4 -0.12 -2.58 4.42; H5 -1.74 -1.93 4.06; C6 1.94 0.28 4.36; H7 2.33 1.08 3.72; H8 2.53 -0.64 4.15; H9 2.17 0.56 5.40; C10 -1.16 1.56 3.84; H11 -1.48 1.99 4.81; H12 -2.09 1.31 3.30; H13 -0.66 2.38 3.29; Br(l) 0.47 -0.91 1.42; Br(l) -1.66 5.10 1.91; Br(l) 1.87 2.99 1.15"}, "notes": ["Al(CH3)3* is bound differently on the clean face (Al to 2 Al and 1 Ti; C to 1 Al (×2)), so the two faces' values are of unlike states."], "doubts": ["Some of these results are doubtful; see the notes after them."], "notes_on_the_results": {"doubts": ["Al(CH3)3*, with the layer, moves an atom of the slab by about 1.67 Å, so it doesn't simply lie on the face as that was cut.", "In rev-vdW-DF2 1 of 3 starts of Al(CH3)3* didn't stay as they were. The lowest of those moved an atom of the surface by 2.7 Å, 0.61 eV below the given state, which may be short-lived.", "On PET-MAD 13 of 112 starts of Al(CH3)3* broke up, so it may split where it reaches the slab, as most of those starts put it in a ready hole in the layer. Its state is only the lowest that stayed whole.", "In rev-vdW-DF2 3 of 5 starts of Al(CH3)3* on the clean face didn't stay as they were. The lowest of those became Al(CH3)* + 2 CH3*, 0.27 eV below the given state, which may be short-lived."]}, "run_times": ["a search for a fragment's layers with the learned potential PET-MAD (102 atoms): 3,345 s on 16 vCPUs (AMD EPYC).", "anneals by molecular dynamics, and relaxations with a learned potential, and not DFT (96 atoms): 150 s on one shared H100.", "relaxations with a learned potential, and not DFT, 2 runs (96 to 109 atoms): 1 to 2 s each on one shared H100.", "rev-vdW-DF2 relaxation of a slab in our DFT code, 8 runs (96 to 109 atoms): 72 to 790 s each on 16 vCPUs (AMD EPYC, Intel Xeon).", "rev-vdW-DF2 single point on a slab in our DFT code, with a search for lower electronic states, 6 runs (96 to 109 atoms): 20 to 382 s each on 16 vCPUs (AMD EPYC, Intel Xeon).", "a search for a fragment's poses with the learned potential PET-MAD (97 atoms): 842 s on 16 vCPUs (AMD EPYC).", "a search for a fragment's poses among spectators with the learned potential PET-MAD (109 atoms): 1,292 s on 16 vCPUs (AMD EPYC).", "r²SCAN+rVV10 single point on a slab in our DFT code, with a search for lower electronic states, 3 runs (96 to 109 atoms): 115 to 359 s each on 16 vCPUs (AMD EPYC, Intel Xeon).", "optB88-vdW single point on a slab in our DFT code, with a search for lower electronic states, 3 runs (96 to 109 atoms): 39 to 78 s each on 16 vCPUs (AMD EPYC, Intel Xeon).", "RPBE single point on a slab in our DFT code, with a search for lower electronic states, 3 runs (96 to 109 atoms): 28 to 111 s each on 16 vCPUs (AMD EPYC, Intel Xeon).", "rev-vdW-DF2 force constants of an adsorbate by finite differences in our DFT code, 3 runs (109 atoms): 310 to 641 s each on 16 vCPUs (AMD EPYC, Intel Xeon)."]}